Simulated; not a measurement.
{"formula": "Ni8SbAs2", "space_group": "C2/m", "property": "optical response and colour of a metal", "method": {"name": "r²SCAN", "program": "dft", "known_error": "In our tests on 21 metals, its reflectance near 633 nm missed the measured one by 4 percentage points in the median, but by 19 to 28 in copper, TiN and AuAl₂, and in an earlier test by 38 in VN."}, "notes": ["The spectrum is that of independent particles, without local fields or spin–orbit coupling. The free electrons' damping isn't calculated, but taken as 0.1 eV. The transitions between bands are smeared by 0.1 eV, and their lifetimes, which would smooth peaks and dips, are left out.", "A reflectance is a flat surface's at normal incidence, and the colour is that of its mirror reflection in daylight. They and ε are means over polarisations. The film is free-standing and has that mean ε, and the sunlight is AM1.5G. The sphere is far smaller than the wavelength, and a value for a range is a mean over photon energy.", "The lowest plasmon is taken as the first energy at which ε₁ rises through zero with an ε₂ under 2, or under 5 if that zero is sharp. The strongest peak of energy loss can lie far higher. Over 8 eV ε₁ often grazes zero, so the plasmon can be many eV wide, and another zero could have counted. Its energy hasn't been tested against measurement."], "values": {"unscreened_plasma_energy_of_free_electrons_eV": 3.36, "least_unscreened_plasma_energy_over_polarisations_eV": 2.87, "polarisation_of_plasmon_and_onset": "in the direction in which the crystal conducts best", "lowest_plasmon_eV": 18.82, "interband_onset_eV": null, "reflectance_percent": {"450 nm": 45, "550 nm": 54, "633 nm": 57, "650 nm": 58}, "permittivity_at_633_nm": {"ε1": -3.6, "ε2": 20}, "interband_ε2": {"0.5 eV": 65, "0.75 eV": 43, "1 eV": 39, "1.25 eV": 34, "1.5 eV": 28, "2 eV": 19, "3 eV": 11, "5 eV": 7.2}, "plasmonic_quality_−ε1/ε2_at_633_nm": 0.18, "colour_CIELAB": {"L*": 78, "a*": 0, "b*": 8, "C*": 8}, "sunlight_absorbed_by_an_opaque_piece_percent": 42, "daylight_through_a_10_nm_film_percent": 27, "width_of_hyperbolic_range_eV": 0.0, "absorption_of_a_small_sphere_in_water_um2_per_um3": {"400 to 700 nm": 18, "700 to 1350 nm": 4.8}, "mean_interband_ε2_from_800_to_2500_nm": 39}, "structure": {"cell": {"a": 6.379, "b": 12, "c": 4.452, "beta": 128.21}, "sites": [["Ni", "4g", 0, 0.1173, 0], ["Ni", "4i", 0.4098, 0, 0.1648], ["Ni", "8j", 0.2391, 0.3161, 0.2492], ["Sb", "2c", 0, 0, 0.5], ["As", "4h", 0, 0.3395, 0.5]], "relaxed_in": "r²SCAN", "starting_structure": "a calculated one from the Alexandria database"}, "ground_state": {"method": "r²SCAN", "program": "dft", "energy_above_hull_meV_per_atom": 22, "magnetic_order": "none"}, "notes_on_the_results": {"notes": ["The free electrons' plasma energy is 3.36 eV (4.1 at 8° from c, 2.9 along b and 2.9 nearly perpendicular to the bc plane). The plasmon is given for light polarised in the direction in which the crystal conducts best. That polarisation's ε₁ first rises through zero at 0.88 eV, but with an ε₂ of 35 that is too damped to count as a plasmon. The lowest zero that is sharp, or has little loss, is the plasmon at 18.82 eV.", "For light polarised in the direction in which the crystal conducts best, the ε₂ of the transitions between bands is already over 1 at 0.3 eV, the lowest energy that is looked at, so no onset is given. A clear window, in which it stays under 1 just above the plasmon, is looked for only where the plasmon lies under 5 eV.", "At 633 nm, depending on the polarisation, the reflectance runs from 55 to 61%, a contrast of 5 points by the unrounded values.", "The absorption of a small sphere of it in water has no strong, clear peak between 0.5 and 5 eV, but rises to 54 μm² per μm³ by 5 eV. The sphere's plasmon needs ε₁ near −3.5 and a small ε₂.", "From 0.3 eV, the lowest energy that is looked at, to 1.57 eV, ε₁ is negative for one polarisation and positive for another, and that is the widest of several such stretches. But to count as hyperbolic it has to be larger in size than ε₂ in both, and no such range is 0.05 eV wide. Within that stretch it comes nearest at 0.81 eV, where ε is −7.7 + 43i at 14° from a and 8.8 + 49i along b."]}, "run_times": {"this_property": ["r²SCAN single point with independent-particle optics (11 atoms, 440 k-points, 220-point k-mesh for the optics, 181 bands, k·p interpolation between the k-points): 77 s on 16 vCPUs (AMD EPYC)."]}}